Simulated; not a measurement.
{"formula": "K3(CO3)F", "space_group": "R-3c", "property": "doping limits", "method": {"name": "r²SCAN supercells of the charged native defects, at one k-point, corrected for their size, and set against HSE06's band edges", "program": "VASP 6.6.1, with our DFT code for the band edges and the permittivity, and pydefect 0.10.1 for the correction", "known_error": "Where two crystals' limits differed by 0.75 eV or more, the one with the lower value had reached the higher measured carrier density in 26 of 26 p-type pairs, mostly against three oxides, and 36 of 47 n-type ones, and in wide gaps the limits can be too hopeful by 0.7 eV or more."}, "notes": ["The limits are from vacancies of K, C, O and F; the vacancy of a whole CO₃ ion; interstitial K, C, O and F; the antisites F on O, F on K, F on C, O on K, O on C, K on F, K on O, C on F, C on O and O on F. Net charges are in brackets, with any spin. With its electrons paired, each is taken at its usual charges, or, if it has none, at growing charges of both signs, up to one that is too great for it, and beyond 4 only as far as its ions' full charges lead. Unpaired electrons are tried where one of those states has a level for them. A listed state needn't be the defect's stable one anywhere in the gap, and at a high charge may include carriers that the host traps beside it. No molecular ion was calculated as an interstitial. The supercell has 64 atoms, and its images lie 10.1 Å apart. There, at one mean-value k-point, away from Γ, VASP relaxed 110 defect structures with PBEsol, and then, with r²SCAN, each defect's best at each charge that it held. A relaxation stops, often at its first step in the second functional, once it is predicted to gain under 4 meV more in the first or 8 meV in the second, and that gain is counted. One that runs out of steps may have up to 50 meV left. The size correction (after Kumagai and Oba) uses a static permittivity of 6.0 to 6.6 by axis.", "A limit is the Fermi level at which the first of these native defects costs nothing, and says nothing of whether a dopant dissolves or is shallow. The growth may be as rich in F as the element is at 0 K, and isn't limited by the hot gas.", "The remaining notes are on the crystal's structure and ground state.", "The gap in r²SCAN is typically 20 to 30% too narrow, by our tests."], "caution": "Some of these results are doubtful; see the notes after them.", "structure": {"cell": {"a": 7.421, "c": 16.106}, "sites": [["K", "18e", 0.4305, 0, 0.25], ["C", "6a", 0, 0, 0.25], ["O", "18e", 0.8254, 0, 0.25], ["F", "6b", 0, 0, 0]], "relaxed_in": "r²SCAN", "starting_structure": "a measured one from the Crystallography Open Database"}, "values": {"host_band_gap_eV": 5.87, "p_type_limit_above_valence_band_eV": null, "n_type_limit_below_conduction_band_eV": 0.87, "growth_for_these_limits": "the best for each doping", "are_only_lower_bounds": true}, "ground_state": {"method": "r²SCAN", "program": "our DFT code", "energy_above_hull_meV_per_atom": 3, "magnetic_order": "none"}, "notes_on_the_results": {"notes": ["Aligned by the mean electrostatic potential, HSE06's valence-band top lies 0.89 eV below r²SCAN's, and its conduction-band bottom 0.30 eV above r²SCAN's, whose gap is 4.68 eV with the supercell's settings. The chemical potentials are bounded by the crystal's competing phases, calculated in our DFT code with r²SCAN at 0 K, and by O₂ at 1000 K and 1 bar, with free energies from CODATA and the NIST-JANAF tables. Any lower form of its own formula is ignored. These energies put the crystal 3 meV per atom above its competing phases of other formulas, which is within the functional's error, so it is taken as level with them, which narrows the chemical potentials' range or fixes them.", "p-type limit: not settled, since a calculation gave no energy for interstitial F (+) and interstitial C (4+), which might pin first. The structures that did settle put it at 0.11 eV or more, counted from the valence-band top into the gap. With the Fermi level at that value, F on O (+) and the CO₃ vacancy (2+) cost nothing. This is with chemical potentials, counted from the elements at 0 K, of −2.85 eV for K, −2.48 eV for C, −1.10 eV for O and −3.01 eV for F, in equilibrium with O₂ gas at 1000 K and 1 bar, solid KF from the Materials Project and solid K₂CO₃ from the Materials Project.", "In that growth, with the Fermi level at the valence-band top, the formation energies, in the order in which the donors would pin it, are −0.11 eV for F on O (+), −0.22 eV for the CO₃ vacancy (2+), −0.04 eV for the F vacancy (+), 0.59 eV for the O vacancy (2+), 2.45 eV for K on O (3+), 1.01 eV for interstitial K (+), 2.64 eV for K on O (2+, spin 1/2), 1.43 eV for the O vacancy (+, spin 1/2), 2.57 eV for the CO₃ vacancy (+, spin 1/2), 7.68 eV for C on O (2+), 4.52 eV for K on O (+), 5.89 eV for F on C (+), 7.43 eV for C on O (+, spin 1/2) and 11.78 eV for C on F (+). Where a defect costs more at a greater charge, by these energies it never takes that charge with the Fermi level in the gap. For K on F (2+) there is only a rough estimate from PBEsol, by which it would pin the Fermi level later. F on O (+) has 1 C at 1.48 Å, where O had 1 C at 1.30 Å.", "n-type limit: 0.87 eV, counted from the conduction-band bottom into the gap. With the Fermi level there, the K vacancy (−) and O on F (−) cost nothing. This is with chemical potentials, counted from the elements at 0 K, of −0.17 eV for K, −0.04 eV for C, −3.70 eV for O and −5.69 eV for F, in equilibrium with solid KF from the Materials Project, solid K₂CO₃ from the Materials Project and solid KC₈ from the Materials Project.", "In that growth, with the Fermi level at the conduction-band bottom, the formation energies, in the order in which the acceptors would pin it, are −0.87 eV for the K vacancy (−), −0.87 eV for O on F (−), −0.49 eV for interstitial F (−), −0.75 eV for interstitial O (2−), −0.54 eV for F on K (2−), 1.44 eV for C on O (2−), 3.07 eV for the C vacancy (4−), 2.95 eV for the C vacancy (3−, spin 1/2), 1.04 eV for the F vacancy (−), 1.21 eV for C on O (−, spin 1/2), 4.84 eV for F on C (3−, spin 1), 5.11 eV for K on O (3−, spin 1), 1.81 eV for interstitial O (−, spin 1/2), 5.93 eV for C on F (3−), 4.50 eV for K on F (2−), 4.70 eV for C on F (2−, spin 1/2), 6.34 eV for O on C (2−), 6.72 eV for F on C (2−, spin 3/2), 4.07 eV for C on F (−, spin 1), 4.08 eV for O on K (−), 4.16 eV for K on F (−, spin 1/2), 4.79 eV for K on O (−, spin 1) and 11.44 eV for F on C (−). Where a defect costs more at a greater charge, by these energies it never takes that charge with the Fermi level in the gap. For F on K (4−), F on C (5−), F on C (4−), O on K (3−), O on C (4−), K on F (4−), a lower form of C on F (3−) and C on O (4−) there is only a rough estimate from PBEsol, by which each would pin the Fermi level later. Around the K vacancy (−), its 2 nearest F (at first 2.58 Å away) move about 0.05 Å outwards, and its 5 nearest O (at first 2.78 to 2.93 Å away) move by 0.1 to 0.4 Å outwards.", "HSE06 often falls short in a gap this wide. DD-RSH-CAM, a hybrid whose exact exchange follows the crystal's screening in r²SCAN, puts the band edges 9.2 eV apart, by our DFT code and without spin–orbit coupling. In oxides that is often 0.5 eV or more too wide. With its edges in place of HSE06's, the same defects would give an n-type limit of 1.82 eV. That can't be trusted across so large a difference, but the limits from HSE06 are probably too hopeful.", "F on K (2+), F on C (3+), F on C (2+), O on K (+), O on C (2+), O on C (+), K on F (4+), C on F (3+), C on F (5+), C on F (2+), C on O (4+) and C on O (3+) are left out, since each doesn't hold that charge here, and takes electrons from the valence band or from distant atoms. O on C (6−) and K on O (2−) are left out, since each doesn't hold that charge here, and gives electrons to the conduction band or to distant atoms. F on K (+) and O on C (−) are left out, since each gave no energy, so a limit may in truth lie deeper in the gap. Whether a defect holds a charge was tested only in PBEsol or r²SCAN, so a state that is left out might be held with the Fermi level between r²SCAN's band edge and HSE06's. One of the runs for each of F on C (3+), K on F (4+), C on O (2+) and F on C (3−, spin 1) gave no usable energy, so a cheaper form may have been missed.", "A self-trapped electron in the perfect crystal, which isn't counted here, costs nothing with the Fermi level 1.15 eV below the conduction-band bottom, so by this method it pins the Fermi level there first."]}, "run_times": {"this_property": ["Our DFT code, r²SCAN single point (16 atoms, 50 k-points): 9 s on 4 vCPUs (AMD EPYC).", "Our DFT code, HSE06 single point (16 atoms, 3×3×3 k-mesh): 16 s on 16 vCPUs (AMD EPYC).", "Our DFT code, r²SCAN single point with band energies (16 atoms, 80 k-points, bands at 4 k-points): 12 s on 4 vCPUs (AMD EPYC).", "Our DFT code, r²SCAN DFPT Γ-point phonons, permittivity and Born charges with their ground state (16 atoms, 50 k-points, further k-points of its own for the field's response): 29 s on 16 vCPUs (AMD EPYC).", "pydefect, finite-size charge corrections, 144 runs: 2 to 4 s each on 4 vCPUs, summing to 5.3 min.", "Our DFT code, r²SCAN DFPT permittivity and Born charges with their ground state (16 atoms, 50 k-points, further k-points of its own for the field's response): 10 s on 16 vCPUs (AMD EPYC).", "Our DFT code, RPA@r²SCAN dielectric matrix at one q-point with its ground state (16 atoms, 4 k-points, 1,068 empty bands, 150 eV screening cutoff): 17 s on 16 vCPUs (AMD EPYC).", "Our DFT code, DD-RSH-CAM single point (16 atoms, 3×3×3 k-mesh): 36 s on 16 vCPUs (Intel Xeon).", "Its runs, timed or not, include those on the perfect crystal, and any on an element, but not those behind its hull of competing phases."]}}